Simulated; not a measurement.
{"formula": "Y3BS6", "space_group": "Cmc2_1", "property": "band gap under pressure", "method": {"name": "r²SCAN, from cells of slightly less and more volume with the shape and atoms relaxed, at 0 K", "program": "dft", "known_error": "In our tests of r²SCAN on nine mostly stiff crystals without moments, the gap's dE/d ln V was on average 1.0 eV from the measured one and its dE/dP 7 meV per GPa, though a soft crystal's error per GPa can be many times that."}, "notes": ["The remaining notes are on the crystal's structure and ground state.", "The gap in r²SCAN is typically 20 to 30% too narrow, by our tests."], "structure": {"cell": {"a": 10.594, "b": 13.019, "c": 6.249}, "sites": [["Y", "4a", 0, 0.101, 0], ["Y", "8b", 0.1829, 0.3983, 0.0941], ["B", "4a", 0, 0.3039, 0.6433], ["S", "4a", 0, 0.292, 0.3317], ["S", "4a", 0, 0.4454, 0.7577], ["S", "8b", 0.1484, 0.2426, 0.7783], ["S", "8b", 0.1623, 0.0304, 0.2979]], "relaxed_in": "r²SCAN", "starting_structure": "a calculated one from the Alexandria database"}, "values": {"gap_slope_with_pressure_meV_per_GPa": -18.4, "gap_slope_with_log_volume_eV": 1.29, "least_direct_gap_slope_with_log_volume_eV": 1.32, "hydrostatic_bulk_modulus_GPa": 70.2}, "ground_state": {"method": "r²SCAN", "program": "dft", "energy_above_hull_meV_per_atom": 49, "band_gap_eV": 2.27, "magnetic_order": "none"}, "notes_on_the_results": {"notes": ["With 2% less and more volume (steps of 0.02 in ln V), and the shape and atoms relaxed, the pressure changes by +1.48 and −1.33 GPa, which is a bulk modulus of 70.2 GPa. Each 1% of volume changes a by 0.27%, b by 0.44% and c by 0.29%.", "The r²SCAN gap changes by −24 meV when squeezed and by +28 meV when stretched, so dE/d ln V is 1.29 eV and dE/dP is −18.4 meV per GPa.", "The least direct gap changes by −25 meV when squeezed and by +28 meV when stretched, so its dE/d ln V is 1.32 eV and its dE/dP is −18.8 meV per GPa."]}, "run_times": {"this_property": ["r²SCAN relaxation in a fixed cell, 6 runs (20 atoms, 90 k-points): from 14 s (1 step) to 40 s (5 steps) on 16 vCPUs, summing to 2.4 min.", "r²SCAN single point with band energies, 3 runs (20 atoms, 24 k-points, bands at 26 k-points): 7 to 16 s each on 16 vCPUs (AMD EPYC), summing to 32 s.", "Together these used 47 vCPU-minutes."]}}